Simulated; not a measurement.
{"formula": "BaPdAg", "space_group": "C2/m", "property": "orbital make-up of the electronic states", "method": {"name": "r²SCAN, with Löwdin's projections of the states", "program": "our DFT code", "known_error": "In our tests on 61 crystals, our DFT code and VASP agreed within 0.05 eV on a centre and 1 point on a share nine times in ten, but another choice of orbitals often changes a share by 10 to 60% of itself, and typically moves a centre by 0.1 eV, or by 0.3 for an early metal's d and 0.7 for a metal's p."}, "notes": ["Our DFT code projects the states on free atoms' orbitals, made orthogonal by Löwdin's method, and our own script averages over energy, so counts and shares are approximate.", "A shell's centre is the mean energy of the middle 80% of its filled states, over all its element's atoms, and its marks are the means around their 10% and 90% points. Its count includes its share of the bonds, so a formally empty shell has one too.", "Energies are from the Fermi level, and states are counted down to −12 eV, or −17 for Ba 5p. A shell may have gaps between its marks, so its centre is a mean and needn't be a level. Weight in a distant band can pull a mark far out, and the centre too.", "Densities of states are of both spins, and are converged to about 5%, except beside narrow peaks and in dips. Those at the Fermi level are averaged over about 0.1 eV, so beside a steep edge they take in its tail.", "The empty d shell of Ba is projected on for the shares, and not for the counts.", "The d shell of Ba is wide enough to take in part of the neighbours' states, so its weight at the Fermi level can be too high.", "These states are calculated without spin–orbit coupling, which would split Ba 5p."], "caution": "Some of these results are doubtful; see the notes after them.", "structure": {"cell": {"a": 12.082, "b": 4.696, "c": 5.922, "beta": 106.09}, "sites": [["Ba", "4i", 0.1149, 0, 0.2989], ["Pd", "4i", 0.2138, 0, 0.8752], ["Ag", "4i", 0.4033, 0, 0.2793]], "relaxed_in": "r²SCAN", "starting_structure": "a calculated one from the Alexandria database"}, "values": {"filled_shells": {"Ba 5p": {"electrons_per_atom": 6.0, "centre_eV": -13.99, "lower_mark_eV": -14.3, "upper_mark_eV": -13.8}, "Pd 4d": {"electrons_per_atom": 9.6, "centre_eV": -2.5, "lower_mark_eV": -4.1, "upper_mark_eV": -1.6}, "Ag 4d": {"electrons_per_atom": 9.9, "centre_eV": -4.8, "lower_mark_eV": -5.2, "upper_mark_eV": -3.7}}, "states_at_the_fermi_level_per_eV_per_atom": 0.43, "mean_states_per_eV_per_atom_in_ranges_from_the_fermi_level": {"−1.5 to 0 eV": 0.36, "−0.3 to 0 eV": 0.44, "0 to 0.3 eV": 0.48, "0 to 1.5 eV": 0.56}, "shares_at_the_fermi_level_percent": {"Ba 5d": 40, "Pd 4d": 15, "Ag 4d": 3, "the rest": 41}, "states_at_the_fermi_level_per_eV_per_atom_of_its_element": {"Ba 5d": 0.52, "Pd 4d": 0.2, "Ag 4d": 0.042}}, "ground_state": {"method": "r²SCAN", "program": "our DFT code", "energy_above_hull_meV_per_atom": 73, "magnetic_order": "none"}, "notes_on_the_results": {"notes": ["Within 1.5 eV of the Fermi level the density of states, per eV and atom and averaged over about 0.1 eV, is highest (0.79) at the upper end of that range. Within 1.5 eV of the Fermi level it is lowest (0.10) at −0.85 eV.", "The rest of the states lies in shells that aren't named, such as most elements' outer s, or in no orbital, as between the atoms. At the Fermi level it is so large that the named shells are a poor description. Most metals' empty p shells aren't projected on, so their neighbours' counts and shares take in part of that weight."]}, "run_times": {"this_property": ["Our DFT code, r²SCAN single point with density of states, 2 runs (6 atoms, 384 k-points, 2,700-point k-mesh for the density of states): 37 to 44 s each on 16 vCPUs (Intel Xeon).", "Of these, the runs added for the analysis of the shells (methods run: r²SCAN) used 12 vCPU-minutes.", "Of these, the runs added for the analysis of the Fermi level (methods run: r²SCAN) used 9.9 vCPU-minutes.", "A calculation may also rest on runs that weren't added for it."]}}